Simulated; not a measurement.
{"series": "added H, on bare Ni(110)", "what_changes": "the coverage", "about": "These values are gathered from the members' own records, and the series may have further members that aren't given here. A pair of members is compared in the methods that have both. The methods disagree on it if two put it in opposite orders, each by more than any stated margin, and it's otherwise too close to tell if one is within that margin. Signs are counted likewise. A percentage is null where the mean size is within the margin. Agreement between methods doesn't show that they're right.", "quantities": [{"quantity": "the mean energy of 1/2 H₂(g) → H(surface), in eV"}, {"quantity": "the change of the work function, in eV", "methods_and_checks": ["r²SCAN+rVV10, on the lowest structures that a search on learned potentials and DFT's relaxations found. A mean or a change counts from the starting surface. The cell keeps the untreated lattice, so a modified layer can be strained. Energies have no zero-point, thermal or spin–orbit terms, and none is a barrier. Against measurements, r²SCAN+rVV10 overbound atoms on metals by a mean 12% of their bonds (28% for halogens), where RPBE erred by 5%, and its shifts of levels were off by 38%. Both missed our marks."], "members": [{"member": "1.5 per nm², or 1/8 for each (1×1) cell of the unreconstructed face", "note": "Its own record lists a doubt.", "r²SCAN+rVV10": 0.01, "RPBE": 0.01, "rev-vdW-DF2": 0.01}, {"member": "2.9 per nm², or 1/4 for each (1×1) cell of the unreconstructed face", "note": "Its own record lists a doubt.", "r²SCAN+rVV10": 0.03, "RPBE": 0.02, "rev-vdW-DF2": 0.02}, {"member": "5.9 per nm², or 1/2 for each (1×1) cell of the unreconstructed face", "note": "Its own record lists a doubt.", "r²SCAN+rVV10": 0.11, "RPBE": 0.07, "rev-vdW-DF2": 0.06}, {"member": "8.8 per nm², or 3/4 for each (1×1) cell of the unreconstructed face", "note": "Its own record lists a doubt.", "r²SCAN+rVV10": 0.17, "RPBE": 0.12, "rev-vdW-DF2": 0.12}, {"member": "11.8 per nm², or 1 for each (1×1) cell of the unreconstructed face", "note": "Its own record lists a doubt.", "r²SCAN+rVV10": 0.24, "RPBE": 0.16, "rev-vdW-DF2": 0.15}, {"member": "17.7 per nm², or 3/2 for each (1×1) cell of the unreconstructed face", "note": "Its own record lists a doubt.", "r²SCAN+rVV10": 0.98, "RPBE": 0.71, "rev-vdW-DF2": 0.62}, {"member": "23.6 per nm², or 2 for each (1×1) cell of the unreconstructed face", "note": "Its own record lists a doubt.", "r²SCAN+rVV10": 1.35, "RPBE": 1.09, "rev-vdW-DF2": 0.94}], "agreement": {"margin": 0.03, "RPBE against r²SCAN+rVV10": {"on_each_member's_sign": {"agree": 5, "disagree": 0, "too_close_to_tell": 2}, "on_each_pair's_order": {"agree": 20, "disagree": 0, "too_close_to_tell": 1}, "mean_difference": -0.101, "mean_absolute_difference_as_percent_of_the_mean_size": 24.6, "mean_absolute_difference_in_changes_between_members_as_percent_of_their_mean_size": 22.3}, "rev-vdW-DF2 against r²SCAN+rVV10": {"on_each_member's_sign": {"agree": 5, "disagree": 0, "too_close_to_tell": 2}, "on_each_pair's_order": {"agree": 19, "disagree": 0, "too_close_to_tell": 2}, "mean_difference": -0.139, "mean_absolute_difference_as_percent_of_the_mean_size": 33.6, "mean_absolute_difference_in_changes_between_members_as_percent_of_their_mean_size": 32.6}}}, {"quantity": "the energy to take off Ni(g), in eV", "methods_and_checks": ["r²SCAN+rVV10. Each value is one local removal from the lowest structure that a search found, with ligands from within 5 Å. What stays behind was only relaxed, so a value is an upper bound, and can jump by several eV between members with the atom that was within reach and how well its hole heals. All the methods share those structures, so their agreement doesn't make such a jump a trend in etching. None has been checked against a measurement. The cell keeps the untreated lattice, so a modified layer can be strained. Energies have no zero-point, thermal or spin–orbit terms, and none is a barrier."], "members": [{"member": "1.5 per nm², or 1/8 for each (1×1) cell of the unreconstructed face", "note": "Bonds cut: 7 Ni–Ni and 1 Ni–H. Its own record lists a doubt.", "r²SCAN+rVV10": 5.38, "RPBE": 4.43, "rev-vdW-DF2": 5.3}, {"member": "2.9 per nm², or 1/4 for each (1×1) cell of the unreconstructed face", "note": "Bonds cut: 7 Ni–Ni and 1 Ni–H. Its own record lists a doubt.", "r²SCAN+rVV10": 5.37, "RPBE": 4.43, "rev-vdW-DF2": 5.28}, {"member": "5.9 per nm², or 1/2 for each (1×1) cell of the unreconstructed face", "note": "Bonds cut: 7 Ni–Ni and 2 Ni–H. Its own record lists a doubt.", "r²SCAN+rVV10": 5.38, "RPBE": 4.56, "rev-vdW-DF2": 5.38}, {"member": "8.8 per nm², or 3/4 for each (1×1) cell of the unreconstructed face", "note": "Bonds cut: 7 Ni–Ni and 1 Ni–H. Its own record lists a doubt.", "r²SCAN+rVV10": 5.26, "RPBE": 4.3, "rev-vdW-DF2": 5.15}, {"member": "11.8 per nm², or 1 for each (1×1) cell of the unreconstructed face", "note": "Bonds cut: 7 Ni–Ni and 2 Ni–H. Its own record lists a doubt.", "r²SCAN+rVV10": 5.21, "RPBE": 4.4, "rev-vdW-DF2": 5.24}, {"member": "17.7 per nm², or 3/2 for each (1×1) cell of the unreconstructed face", "note": "Bonds cut: 7 Ni–Ni and 2 Ni–H. Its own record lists a doubt.", "r²SCAN+rVV10": 5.12, "RPBE": 4.36, "rev-vdW-DF2": 5.18}, {"member": "23.6 per nm², or 2 for each (1×1) cell of the unreconstructed face", "note": "Bonds cut: 7 Ni–Ni and 4 Ni–H. Its own record lists a doubt.", "r²SCAN+rVV10": 5.22, "RPBE": 4.44, "rev-vdW-DF2": 5.26}], "agreement": {"margin": 0.03, "all methods": {"on_each_member's_sign": {"agree": 7, "disagree": 0}, "on_each_pair's_order": {"agree": 10, "disagree": 3, "too_close_to_tell": 8}}, "RPBE against r²SCAN+rVV10": {"on_each_member's_sign": {"agree": 7, "disagree": 0}, "on_each_pair's_order": {"agree": 10, "disagree": 3, "too_close_to_tell": 8}, "mean_difference": -0.86, "mean_absolute_difference_as_percent_of_the_mean_size": 16.3, "mean_absolute_difference_in_changes_between_members_as_percent_of_their_mean_size": 84.3}, "rev-vdW-DF2 against r²SCAN+rVV10": {"on_each_member's_sign": {"agree": 7, "disagree": 0}, "on_each_pair's_order": {"agree": 13, "disagree": 2, "too_close_to_tell": 6}, "mean_difference": -0.0214, "mean_absolute_difference_as_percent_of_the_mean_size": 1.1, "mean_absolute_difference_in_changes_between_members_as_percent_of_their_mean_size": 69.3}}}]}